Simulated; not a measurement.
{"conductor": "MoSi2 (C11b)", "space_group": "I4/mmm (139)", "shape": "a free-standing wire along [100]", "atoms_in_the_bare_cut's_repeat": "Mo10Si20", "nominal_diameter_nm_at_r²SCAN's_lattice": 1.26, "series": ["The wires of MoSi2 (C11b) along [100]", "Conductors' bare wires of about 1.25 nm in diameter"], "about": "The ballistic conductance counts the channels that are open along the current, with the atoms at rest. It's the most that this perfect periodic structure could pass, with ideal contacts, and isn't a resistivity: a real line conducts far less once it's longer than a mean free path, and roughness can scatter its surface's states most.", "method": "Plane-wave PAW DFT in VASP, in r²SCAN, PBEsol, RPBE and PBEsol+SOC, at 450 eV, with the datasets Si and Mo_pv, about 11 Å of vacuum and no dipole correction. The structure is r²SCAN's, and in PBEsol and RPBE it's scaled evenly to that method's own bulk volume, without being relaxed again. PBEsol+SOC adds spin–orbit coupling to PBEsol's converged potential, without further self-consistency. The self-consistent run, which gives the work function, has a Gaussian smearing of 0.06 eV, and k-points that span 60 Å or more. In its fixed potential we took the bands and their slopes at 75 k-points in r²SCAN, on a mesh that is 3 times as fine near the Fermi level. Our own script then continued each level linearly across its cell of that mesh, found the chemical potential at 300 K, and averaged the number of open channels over the electrons' energies. The bulk's values are calculated likewise, along the same direction. The nominal diameter and cross-section are those of a cylinder that holds the conductor's atoms at the bulk's mean volume for an atom. The excess energy is at 0 K, over as much of the bulk crystal as its atoms make. 1 fΩ m² is 10⁻¹⁵ Ω m², and one quantum is 77.5 µS.", "structure_found_by": "Of the round cuts of about this diameter through the crystal, we took the one that breaks the fewest bonds for its girth and keeps near the formula, by a count of bonds and not by DFT. It keeps r²SCAN's bulk lattice along its axis, in the shortest repeat. PBEsol relaxed all its atoms, both as cut and from a shaken start with no symmetry. The shaken one ended no lower, to within 9 meV, so r²SCAN then relaxed the other. Longer repeats and other packings weren't searched, so it needn't be the lowest form, and a real wire might reconstruct or break up. r²SCAN's relaxation has 0.1 eV of smearing, and k-points that span 40 Å or more. With those it also tried a start with parallel moments and one with mixed signs. No moment of 0.1 μB stayed that lowers the cell by 3 meV, so the final runs start with no spin. r²SCAN was also searched again with its final run's settings, from parallel and mixed moments, and the lowest settled state is taken if it's over 3 meV lower, in that method alone and with no further relaxation.", "tests": "Our sums gave free electrons' exact conductance within 1% in one, two and three dimensions, but they can miscount at a node or a small gap, usually upwards, unless the mesh there is very fine. Several metals' bulk conductances are within about 1% of those that a second code, our DFT code, gave by another method, and CoSi's and CuAl2's within 3%. A finer mesh moved most tested bulks' by at most about 1%. In six wires, of Cu, Ru, Mo, NiAl, CoSi and NbAs, a cutoff of 600 eV, 5 Å more vacuum or denser k-points in the self-consistent run moved r²SCAN's conductance by at most 1.3%, its excess energy by 0.2% and its work function by 0.09 eV (2%). Two other settings matter more. ", "lab_check": "The conductance hasn't been checked against measurements. The work functions missed our check, on 24 clean faces of ten elements, in films of 1.5 nm or more, against Derry, Kern and Worth's recommended values (as arXiv:1902.07811 quotes them). On average r²SCAN's were 0.28 eV (5.9%) off, PBEsol's 0.20 eV (4.2%) and RPBE's 0.41 eV (8.7%), mostly too low, where our mark was 5%. Their changes between faces were 38 to 43% off, against a mark of 35%, though about 89% had the right sign.", "results": {"r²SCAN": {"ballistic_conductance_along": {"[100]": {"in_quanta_of_2e2_over_h": 5.32, "per_area_of_the_cross_section_per_fOhm_m2": 0.329, "the_bulk's_per_fOhm_m2": 0.108, "over_the_bulk's": 3.04, "quanta_with_the_chemical_potential_shifted_by_eV": {"-0.2": 8.21, "-0.1": 7.08, "+0.1": 6.78, "+0.2": 7.42}, "conductivity_over_the_bulk's_if_all_states_had_one_lifetime": 1.66}}, "density_of_states_at_the_chemical_potential_per_eV_and_atom_of_the_conductor": 0.334, "the_bulk's_density_of_states": 0.0679, "work_function_eV": 4.67, "excess_energy_eV_per_atom": 0.654, "excess_energy_per_nominal_surface_J_m2": 2.47}, "PBEsol": {"lengths_scaled_by": 0.9975, "ballistic_conductance_along": {"[100]": {"in_quanta_of_2e2_over_h": 5.31, "per_area_of_the_cross_section_per_fOhm_m2": 0.33, "the_bulk's_per_fOhm_m2": 0.118, "over_the_bulk's": 2.8, "quanta_with_the_chemical_potential_shifted_by_eV": {"-0.2": 8.36, "-0.1": 7.61, "+0.1": 7.01, "+0.2": 7.18}, "conductivity_over_the_bulk's_if_all_states_had_one_lifetime": 1.44}}, "density_of_states_at_the_chemical_potential_per_eV_and_atom_of_the_conductor": 0.38, "the_bulk's_density_of_states": 0.0801, "work_function_eV": 4.65, "excess_energy_eV_per_atom": 0.697, "excess_energy_per_nominal_surface_J_m2": 2.65}, "RPBE": {"lengths_scaled_by": 1.0085, "ballistic_conductance_along": {"[100]": {"in_quanta_of_2e2_over_h": 5.39, "per_area_of_the_cross_section_per_fOhm_m2": 0.328, "the_bulk's_per_fOhm_m2": 0.112, "over_the_bulk's": 2.94, "quanta_with_the_chemical_potential_shifted_by_eV": {"-0.2": 8.12, "-0.1": 7.84, "+0.1": 7.0, "+0.2": 6.82}, "conductivity_over_the_bulk's_if_all_states_had_one_lifetime": 1.59}}, "density_of_states_at_the_chemical_potential_per_eV_and_atom_of_the_conductor": 0.403, "the_bulk's_density_of_states": 0.0802, "work_function_eV": 4.52, "excess_energy_eV_per_atom": 0.577, "excess_energy_per_nominal_surface_J_m2": 2.15}, "PBEsol+SOC": {"lengths_scaled_by": 0.9975, "ballistic_conductance_along": {"[100]": {"in_quanta_of_2e2_over_h": 5.26, "per_area_of_the_cross_section_per_fOhm_m2": 0.327, "the_bulk's_per_fOhm_m2": 0.117, "over_the_bulk's": 2.79, "quanta_with_the_chemical_potential_shifted_by_eV": {"-0.2": 7.87, "-0.1": 6.86, "+0.1": 6.62, "+0.2": 6.6}, "conductivity_over_the_bulk's_if_all_states_had_one_lifetime": 1.4}}, "density_of_states_at_the_chemical_potential_per_eV_and_atom_of_the_conductor": 0.394, "the_bulk's_density_of_states": 0.08}}, "agreement_on_the_conductance_per_area": {"[100]": {"range_across_methods_as_percent_of_their_mean": 1, "it_is": "above the bulk's in every method"}}, "inside_the_wire": {"about": "In r²SCAN. The shares of the conductance along [100] weigh each state by its projections on the atoms' spheres, which favour d orbitals.", "a_bond_joins_atoms_of_the_ideal_cut_within_A": 3.13, "percent_of_the_bulk's_bonds_lost": 21, "mean_change_in_a_bond's_length_percent": -1.3, "widest_distance_across_between_nuclei_A": 11.7, "percent_of_atoms_that_lost_a_bond": 57, "percent_of_the_conductance_on_those": 87}, "structure_in_r²SCAN": {"repeat_A": [[3.2033, 0.0, 0.0]], "currents'_directions": {"[100]": [1.0, 0.0, 0.0]}, "atoms_A": [["Mo", 0.0, 4.688, 10.046], ["Si", 1.602, 6.237, 8.727], ["Si", 1.602, 6.237, 11.365], ["Mo", 0.0, 7.795, 10.046], ["Si", 1.602, 3.055, 8.751], ["Si", 1.602, 3.055, 11.341], ["Si", 0.0, 4.62, 7.448], ["Si", 0.0, 4.62, 12.643], ["Si", 0.0, 7.839, 7.456], ["Si", 0.0, 7.839, 12.635], ["Mo", 1.602, 6.229, 6.115], ["Mo", 1.602, 6.228, 13.977], ["Mo", 0.0, 1.532, 10.046], ["Si", 1.602, 9.472, 8.766], ["Si", 1.602, 9.472, 11.326], ["Mo", 1.602, 3.041, 6.236], ["Mo", 1.602, 3.041, 13.856], ["Si", 0.0, 1.507, 7.505], ["Si", 0.0, 1.507, 12.587], ["Si", 0.0, 4.538, 4.985], ["Si", 0.0, 4.538, 15.107], ["Mo", 1.602, 9.394, 6.211], ["Mo", 1.602, 9.394, 13.881], ["Mo", 0.0, 10.913, 10.046], ["Si", 0.0, 7.904, 4.985], ["Si", 0.0, 7.904, 15.107], ["Si", 1.602, -0.196, 8.819], ["Si", 1.602, -0.196, 11.272], ["Si", 0.0, 10.897, 7.49], ["Si", 0.0, 10.897, 12.602]]}, "run_times": ["r²SCAN relaxation of a bulk crystal, in VASP, 2 runs (3 atoms): 66 to 120 s each on 16 vCPUs (AMD EPYC).", "r²SCAN bands of a bulk crystal, in VASP (3 atoms): 1,870 s on 32 vCPUs (AMD EPYC).", "PBEsol relaxation of a bulk crystal, in VASP, 2 runs (3 atoms): 22 to 82 s each on 16 vCPUs (AMD EPYC).", "PBEsol bands of a bulk crystal, in VASP (3 atoms): 636 s on 32 vCPUs (AMD EPYC).", "RPBE relaxation of a bulk crystal, in VASP, 2 runs (3 atoms): 21 to 88 s each on 16 vCPUs (AMD EPYC).", "RPBE bands of a bulk crystal, in VASP (3 atoms): 575 s on 32 vCPUs (AMD EPYC).", "PBEsol bands with spin–orbit coupling of a bulk crystal, in VASP (3 atoms): 6,465 s on 32 vCPUs (AMD EPYC).", "PBEsol relaxation of a wire, in VASP, 2 runs (30 atoms): 389 to 916 s each on 32 vCPUs (AMD EPYC).", "r²SCAN relaxation of a wire, in VASP (30 atoms): 655 s on 32 vCPUs (AMD EPYC).", "r²SCAN single point of a wire, in VASP, 4 runs (30 atoms): 1,063 to 2,871 s each on 32 vCPUs (AMD EPYC, Intel Xeon).", "r²SCAN bands of a wire, in VASP (30 atoms): 2,495 s on 32 vCPUs (AMD EPYC).", "r²SCAN single point of a bulk crystal, in VASP (3 atoms): 212 s on 16 vCPUs (AMD EPYC).", "PBEsol bands of a wire, in VASP (30 atoms): 1,310 s on 32 vCPUs (AMD EPYC).", "PBEsol single point of a bulk crystal, in VASP (3 atoms): 112 s on 16 vCPUs (AMD EPYC).", "RPBE bands of a wire, in VASP (30 atoms): 1,094 s on 32 vCPUs (Intel Xeon).", "RPBE single point of a bulk crystal, in VASP (3 atoms): 114 s on 16 vCPUs (AMD EPYC).", "PBEsol bands with spin–orbit coupling of a wire, in VASP (30 atoms): 4,241 s on 32 vCPUs (Intel Xeon)."]}